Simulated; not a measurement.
{"formula": "Rb2Li2PbO4", "space_group": "C2/m", "property": "electric field gradients and quadrupole couplings", "method": {"name": "r²SCAN", "program": "dft", "known_error": "In our tests on 74 crystals, 83 quadrupole couplings of various elements lay typically 10% from the measured ones, and within 25% four times in five, though small ones can be far off."}, "notes": ["The gradients are for atoms at rest. Vzz is the tensor's principal value of largest size. A coupling is the size of eQVzz/h, for the isotope's tabulated quadrupole moment Q (Stone, IAEA, INDC(NDS)-0833, 2021). A site's number counts its element's sites in the structure's order.", "Spin–orbit coupling is left out, which can move the gradients at and beside Pb. In our tests it moved some heavy elements' by next to nothing, and Bi's in Bi₂Se₃ by over half.", "We haven't compared a gradient at Pb with measurement, so the known error doesn't cover it.", "The remaining notes are on the crystal's structure and ground state.", "The gap in r²SCAN is typically 20 to 30% too narrow, by our tests."], "caution": "Some of these results are doubtful; see the notes after them.", "values": {"sites": {"Rb": {"Vzz_1e21_V_per_m2": -5.6, "asymmetry": 0.13, "isotope": "87Rb", "quadrupole_coupling_size_MHz": 18.1, "highest_NQR_line_MHz": 9.07}, "Li": {"Vzz_1e21_V_per_m2": -0.145, "asymmetry": 0.45, "Vzz_axis": "along b", "isotope": "7Li", "quadrupole_coupling_size_MHz": 0.14, "highest_NQR_line_MHz": 0.073}, "Pb": {"Vzz_1e21_V_per_m2": 20.3, "asymmetry": 0.89}, "O1": {"Vzz_1e21_V_per_m2": 9.79, "asymmetry": 0.16, "isotope": "17O", "quadrupole_coupling_size_MHz": 6.06, "highest_NQR_line_MHz": 1.81}, "O2": {"Vzz_1e21_V_per_m2": -7.47, "asymmetry": 0.84, "isotope": "17O", "quadrupole_coupling_size_MHz": 4.63, "highest_NQR_line_MHz": 1.26}}}, "structure": {"cell": {"a": 12.331, "b": 3.43, "c": 6.505, "beta": 109.21}, "sites": [["Rb", "4i", 0.1401, 0, 0.5613], ["Li", "4i", 0.3185, 0, 0.0113], ["Pb", "2a", 0, 0, 0], ["O", "4i", 0.1871, 0, 0.1289], ["O", "4i", 0.4796, 0, 0.2124]], "relaxed_in": "r²SCAN", "starting_structure": "a calculated one from the Alexandria database"}, "ground_state": {"method": "r²SCAN", "program": "dft", "energy_above_hull_meV_per_atom": 0, "magnetic_order": "none"}, "notes_on_the_results": {"notes": ["Where the asymmetry is near 1, Vzz's sign and axis say little."]}, "run_times": {"this_property": ["r²SCAN single point with electric field gradients (9 atoms, 324 k-points): 26 s on 4 vCPUs (Intel Xeon)."]}}